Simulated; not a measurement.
{"formula": "C15H12N2O3", "space_group": "P2_1", "property": "band gap under pressure", "method": {"name": "r²SCAN+rVV10, from cells of slightly less and more volume with the shape and atoms relaxed, at 0 K", "program": "dft", "known_error": "In our tests of r²SCAN on nine mostly stiff crystals without moments, the gap's dE/d ln V was on average 1.0 eV from the measured one and its dE/dP 7 meV per GPa, though a soft crystal's error per GPa can be many times that."}, "notes": ["Its molecules, chains or layers are only weakly bound to one another, so the modulus, and any slope per GPa, is rough.", "The remaining notes are on the crystal's structure and ground state.", "In a crystal of molecules, the gap in r²SCAN+rVV10 was typically 35 to 45% narrower than by G₀W₀ in our tests."], "caution": "Some of these results are doubtful; see the notes after them.", "values": {"gap_slope_with_pressure_meV_per_GPa": -54.8, "gap_slope_with_log_volume_eV": 0.6, "least_direct_gap_slope_with_log_volume_eV": 0.57, "hydrostatic_bulk_modulus_GPa": 10.9}, "structure": {"cell": {"a": 8.292, "b": 9.385, "c": 9.153, "beta": 116.83}, "sites": [["C", "2a", 0.0091, 0, 0.363], ["C", "2a", 0.0513, 0.5602, 0.803], ["C", "2a", 0.1018, 0.7535, 0.2886], ["C", "2a", 0.1507, 0.448, 0.6211], ["C", "2a", 0.1483, 0.882, 0.3931], ["C", "2a", 0.2234, 0.9508, 0.8108], ["C", "2a", 0.2178, 0.3606, 0.2291], ["C", "2a", 0.2509, 0.9432, 0.972], ["C", "2a", 0.283, 0.0637, 0.5898], ["C", "2a", 0.3015, 0.9241, 0.5199], ["C", "2a", 0.3113, 0.0546, 0.764], ["C", "2a", 0.367, 0.0389, 0.0879], ["C", "2a", 0.428, 0.1498, 0.8805], ["C", "2a", 0.4557, 0.1419, 0.0417], ["C", "2a", 0.4731, 0.8441, 0.5912], ["H", "2a", 0.0133, 0.6841, 0.3167], ["H", "2a", 0.0273, 0.7815, 0.159], ["H", "2a", 0.124, 0.446, 0.166], ["H", "2a", 0.1331, 0.8754, 0.721], ["H", "2a", 0.1839, 0.8609, 1.0075], ["H", "2a", 0.1864, 0.3106, 0.3205], ["H", "2a", 0.2226, 0.6937, 0.3092], ["H", "2a", 0.2174, 0.2806, 0.1425], ["H", "2a", 0.3709, 0.1449, 0.5786], ["H", "2a", 0.3902, 0.0333, 0.2141], ["H", "2a", 0.4527, 0.7164, 0.8685], ["H", "2a", 0.4975, 0.2298, 0.8445], ["O", "2a", 0.0961, 0.1065, 0.481], ["O", "2a", 0.3925, 0.4274, 0.3078], ["O", "2a", 0.4898, 0.7197, 0.5645], ["N", "2a", 0.0902, 0.6077, 0.9307], ["N", "2a", 0.2718, 0.41, 0.6016]], "relaxed_in": "r²SCAN+rVV10", "starting_structure": "a measured one from the Crystallography Open Database"}, "ground_state": {"method": "r²SCAN+rVV10", "program": "dft", "energy_above_hull_meV_per_atom": 315, "band_gap_eV": 3.66, "magnetic_order": "none"}, "notes_on_the_results": {"notes": ["With 2% less and more volume (steps of 0.02 in ln V), and the shape and atoms relaxed, the pressure changes by +0.24 and −0.20 GPa, which is a bulk modulus of 10.9 GPa. Each 1% of volume changes a by 0.31%, b by 0.40% and c by 0.30%, and the angles too.", "The r²SCAN+rVV10 gap changes by −13 meV when squeezed and by +11 meV when stretched, so dE/d ln V is 0.60 eV and dE/dP is −54.8 meV per GPa.", "The least direct gap changes by −12 meV when squeezed and by +11 meV when stretched, so its dE/d ln V is 0.57 eV and its dE/dP is −52.0 meV per GPa.", "A slope of under 1 eV in the volume is within the method's error, so even its sign is unsure.", "The remaining notes are on the crystal's structure and ground state.", "Its volume ends 7% smaller than in the measured structure from which it began. The calculation leaves out thermal and zero-point expansion."]}, "run_times": {"this_property": ["r²SCAN+rVV10 relaxation in a fixed cell, 7 runs (64 atoms, 72 k-points): from 51 s (8 steps) to 4.3 min (10 steps) on 16 vCPUs, summing to 15 min.", "r²SCAN+rVV10 single point with band energies, 3 runs (64 atoms, 16 k-points, bands at 27 k-points): 21 to 40 s each on 16 vCPUs (Intel Xeon), summing to 89 s.", "Together these used 4.4 vCPU-hours."]}}